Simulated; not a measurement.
{"formula": "SrSn2F11", "space_group": "Cmmm", "property": "Bader charges", "method": {"name": "r²SCAN, with Bader's analysis of the density", "program": "our DFT code", "known_error": "In our tests on over 100 crystals, our DFT code's and VASP's mean charges of an element differed by 0.01 e in the median, and by about 0.3 e at most, in perchlorates, where our DFT code's match a calculation with all the electrons."}, "notes": ["Sites are numbered by element in the order of the structure's list, and are given only where an element's atoms differ by 0.05 e or more.", "A Bader charge is not an oxidation state: in a salt it's usually smaller, and in an alloy it also counts how the atoms share the space.", "Our own script averages the atoms' charges, and gives any maximum of the density on a bond between two like atoms of a non-metal or metalloid to those atoms.", "The values leave out spin–orbit coupling.", "The remaining notes are on the crystal's structure and ground state.", "Where the moments lie on non-metals, the gap in r²SCAN can be far narrower than a hybrid functional's.", "r²SCAN can choose the wrong magnetic order, or give one to a crystal that really has none."], "caution": "The crystal's structure or ground state is in some doubt; see the notes after the results.", "structure": {"cell": {"a": 7.819, "b": 11.157, "c": 5.564}, "sites": [["Sr", "2a", 0, 0, 0], ["Sn", "4f", 0.25, 0.25, 0.5], ["F", "2c", 0.5, 0, 0.5], ["F", "4j", 0, 0.3065, 0.5], ["F", "16r", 0.1865, 0.1342, 0.2555]], "relaxed_in": "r²SCAN", "starting_structure": "a calculated one from the Alexandria database"}, "values": {"mean_charges_e": {"Sr": 1.79, "Sn": 2.86, "F": -0.68}, "charges_of_unlike_sites_e": {"F1": -0.11, "F2": -0.72, "F3": -0.75}, "mean_basin_volumes_Å3": {"Sr": 17.2, "Sn": 9.3, "F": 16.0}}, "ground_state": {"method": "r²SCAN", "program": "our DFT code", "energy_above_hull_meV_per_atom": 41, "magnetic_order": "ferromagnetic", "kind_of_order_is_decided_in_this_method": false}, "notes_on_the_results": {"notes": ["The basins leave out 13% of the cell, where the density is under 0.001 electrons per bohr³.", "The remaining notes are on the crystal's structure and ground state.", "The crystal's relaxation moved far from the starting structure.", "The crystal's relaxation began in space group Ibam with 28 atoms in the primitive cell, and ended within 0.03 Å of the higher symmetry of space group Cmmm.", "The magnetic order is undecided, since the lowest states are too close to rank with confidence."]}, "run_times": {"this_property": ["Our DFT code, r²SCAN single point with Bader charges (28 atoms, 96 k-points, spin-polarised): 49 s on 16 vCPUs (AMD EPYC)."]}}